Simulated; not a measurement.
{"formula": "SrHI3O9", "space_group": "P2_1/c", "property": "relaxed structure and ground state", "method": {"name": "SCAN", "program": "VASP 6.6.1", "in_general": "The crystal is relaxed with density functional theory in VASP, a plane-wave PAW code, using SCAN, a meta-GGA functional, with spin. DFT starts from a learned potential's guess (PET-MAD or PET-OMat) where that lies near the starting structure, and from the starting structure too where the guess goes far. A few collinear magnetic orders are tried wherever a moment survives, and the relaxation keeps the starting symmetry unless such an order lowers it. All this is at 0 K, for perfectly ordered crystals, without zero-point energy, spin–orbit coupling, a Hubbard U or long-range dispersion forces. VASP gives the energies, forces and stresses, and our own optimiser moves the atoms and the cell, with the stress corrected for the finite cutoff."}, "structure": {"cell": {"a": 7.031, "b": 15.993, "c": 7.338, "beta": 93.12}, "sites": [["Sr", "4e", 0.2416, 0.043, 0.3788], ["H", "4e", 0.0498, 0.6292, 0.8101], ["I", "4e", 0.1519, 0.231, 0.0353], ["I", "4e", 0.2657, 0.5252, 0.3808], ["I", "4e", 0.3801, 0.6853, 0.861], ["O", "4e", 0.1139, 0.5143, 0.1753], ["O", "4e", 0.1421, 0.1854, 0.2649], ["O", "4e", 0.1569, 0.162, 0.6206], ["O", "4e", 0.1739, 0.0563, 0.0217], ["O", "4e", 0.1752, 0.6105, 0.7651], ["O", "4e", 0.2164, 0.7461, 0.4682], ["O", "4e", 0.4125, 0.2211, 0.0168], ["O", "4e", 0.4425, 0.6136, 0.0434], ["O", "4e", 0.4781, 0.0259, 0.8036]], "relaxed_in": "SCAN", "starting_structure": "a calculated one from the Open Quantum Materials Database", "before_relaxation": {"space_group": "P2_1/c", "cell": {"a": 6.987, "b": 15.782, "c": 7.273, "beta": 93.35}, "sites": [["Sr", "4e", 0.2431, 0.0421, 0.3818], ["H", "4e", 0.044, 0.6308, 0.8079], ["I", "4e", 0.1469, 0.2299, 0.0326], ["I", "4e", 0.2676, 0.5269, 0.3857], ["I", "4e", 0.3812, 0.6879, 0.8569], ["O", "4e", 0.1152, 0.5178, 0.1747], ["O", "4e", 0.1366, 0.1853, 0.27], ["O", "4e", 0.1562, 0.1611, 0.6247], ["O", "4e", 0.1704, 0.0576, 0.0233], ["O", "4e", 0.1725, 0.6124, 0.7589], ["O", "4e", 0.215, 0.7399, 0.4627], ["O", "4e", 0.4126, 0.218, 0.0163], ["O", "4e", 0.4408, 0.6156, 0.046], ["O", "4e", 0.4823, 0.0265, 0.8063]]}}, "values": {"volume_Å3_per_atom": 14.71, "density_g_per_cm3": 4.94, "formation_energy_eV_per_atom": -0.971, "band_gap_eV": 3.51, "least_direct_gap_eV": 3.51, "magnetic_order": "none"}, "notes_on_the_results": {"notes": ["Relaxed SrHI₃O₉: space group P2_1/c, 56 atoms in the primitive cell, 14.71 Å³ per atom, 4.94 g/cm³", "Neighbours: Sr has 9 O (8 at 2.51 to 2.69 and 1 at 3.09 Å) [1 more O at 3.46 Å]. H has 1 O at 1.00 Å, and faces 1 O at 1.65 Å (O–H···O 178°). I1 and I3 have 4 O (3 at 1.80 to 1.97 and 1 at 2.24 to 2.39 Å). I2 has 3 O (2 at 1.81 and 1 at 1.82 Å) [IO₃ trigonal pyramid]. O1 has 1 I at 1.81 Å and 2 Sr at 2.55 and 2.57 Å. O2 has 2 I at 1.84 and 2.39 Å and 1 Sr at 2.51 Å. O3 has 1 H at 1.65 Å on another atom, 1 I at 1.82 Å and 1 Sr at 2.69 Å. O4 and O9 have 1 I at 1.81 to 1.82 Å and 1 Sr at 2.65 to 2.68 Å. O5 has 1 H at 1.00 Å, 1 I at 1.97 Å and 1 Sr at 2.63 Å. O6 has 1 I at 1.80 Å. O7 has 2 I at 1.85 and 2.24 Å (123° apart). O8 has 1 I at 1.80 Å and 2 Sr at 2.53 and 3.09 Å.", "Formation energy: −0.971 eV per atom, from fcc Sr (space group Fm-3m, ferromagnetic in SCAN, unlike the real metal), H₂ molecules, solid I₂ (space group Cmce) and O₂ molecules.", "Magnetism: no moments survive from a start with parallel spins.", "Band gap (SCAN): 3.51 eV, direct, at the zone-boundary point k = (0.5, 0, 0). Here k is in the reciprocal axes of the conventional cell."]}, "run_times": {"this_calculation": ["The learned potential PET-MAD, first guess at the structure, which DFT may not use (56 atoms): 27 s on 4 vCPUs (AMD EPYC).", "VASP, SCAN single point, 2 runs (56 atoms): 19 min (24 k-points) and 21 min (8 k-points, spin-polarised, light settings) on 16 vCPUs (AMD EPYC).", "The learned potential PET-OMat, finite-difference Hessian to precondition DFT's relaxation (56 atoms): 29 s on 4 vCPUs (AMD EPYC).", "VASP, SCAN relaxation (56 atoms, 8 k-points, 12 steps): 77 min on 16 vCPUs (AMD EPYC).", "VASP, SCAN single point with band energies (56 atoms, 12 k-points, bands at 61 k-points): 52 min on 16 vCPUs (AMD EPYC).", "Together these used 45 vCPU-hours."]}}